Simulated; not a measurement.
{"formula": "AlNS2Cl6", "space_group": "P2_1/m", "property": "orbital make-up of the electronic states", "method": {"name": "r²SCAN+rVV10, with Löwdin's projections of the states", "program": "our DFT code", "known_error": "In our tests on 61 crystals, our DFT code and VASP agreed within 0.05 eV on a centre and 1 point on a share nine times in ten, but another choice of orbitals often changes a share by 10 to 60% of itself, and typically moves a centre by 0.1 eV, or by 0.3 for an early metal's d and 0.7 for a metal's p."}, "notes": ["Our DFT code projects the states on free atoms' orbitals, made orthogonal by Löwdin's method, and our own script averages over energy, so counts and shares are approximate.", "A shell's centre is the mean energy of the middle 80% of its filled states, over all its element's atoms, and its marks are the means around their 10% and 90% points. Its count includes its share of the bonds, so a formally empty shell has one too.", "What a shell has below the lowest energy that is counted, as in the 2s bands of N, O and F, is left out, so its count can be short.", "Energies are from the valence-band top, and states are counted down to −12 eV. A shell may have gaps between its marks, so its centre is a mean and needn't be a level. Weight in a distant band can pull a mark far out, and the centre too.", "The shares of the highest filled and the lowest empty state are means over any states that are degenerate with them. Those within 0.3 eV can differ, since a flatter band nearby can outweigh that state.", "The rest of the states lies in shells that aren't named, such as most elements' outer s, or in no orbital, as between the atoms.", "The remaining notes are on the crystal's structure and ground state.", "In a crystal of molecules, the gap in r²SCAN+rVV10 was typically 35 to 45% narrower than by G₀W₀ in our tests."], "values": {"filled_shells": {"Al 3p": {"electrons_per_atom": 0.8, "centre_eV": -2.31, "lower_mark_eV": -3.1, "upper_mark_eV": -1.2}, "N 2p": {"electrons_per_atom": 3.2, "centre_eV": -4.43, "lower_mark_eV": -6.7, "upper_mark_eV": -1.8}, "S 3p": {"electrons_per_atom": 3.0, "centre_eV": -4.24, "lower_mark_eV": -7.6, "upper_mark_eV": -0.4}, "Cl 3p": {"electrons_per_atom": 5.3, "centre_eV": -1.61, "lower_mark_eV": -4.0, "upper_mark_eV": -0.3}}, "shares_within_0.3_eV_of_the_valence_band_top_percent": {"Cl 3p": 84, "S 3p": 14, "the rest": 1}, "shares_within_0.3_eV_of_the_conduction_band_bottom_percent": {"S 3p": 53, "N 2p": 32, "Cl 3p": 10, "the rest": 4}, "shares_of_the_highest_filled_state_percent": {"Cl 3p": 81, "S 3p": 18, "the rest": 1}, "shares_of_the_lowest_empty_state_percent": {"S 3p": 53, "N 2p": 33, "Cl 3p": 9, "the rest": 5}}, "structure": {"cell": {"a": 6.012, "b": 13.46, "c": 12.434, "beta": 97.53}, "sites": [["Al", "2e", 0.0121, 0.25, 0.0343], ["Al", "2e", 0.1691, 0.25, 0.518], ["N", "4f", 0.2568, 0.5564, 0.7572], ["S", "4f", 0.2451, 0.0206, 0.8472], ["S", "4f", 0.3638, 0.6002, 0.662], ["Cl", "2e", 0.047, 0.25, 0.3467], ["Cl", "2e", 0.5285, 0.25, 0.5361], ["Cl", "2e", 0.6901, 0.25, 0.0876], ["Cl", "2e", 0.9696, 0.25, 0.8592], ["Cl", "4f", 0.0543, 0.1177, 0.5886], ["Cl", "4f", 0.1849, 0.1154, 0.0902], ["Cl", "4f", 0.3684, 0.0179, 0.3659], ["Cl", "4f", 0.4974, 0.6172, 0.1487]], "relaxed_in": "r²SCAN+rVV10", "starting_structure": "a measured one from the Crystallography Open Database"}, "ground_state": {"method": "r²SCAN+rVV10", "program": "our DFT code", "energy_above_hull_meV_per_atom": 58, "magnetic_order": "none"}, "notes_on_the_results": {"notes": ["The remaining notes are on the crystal's structure and ground state.", "Its volume ends 6% smaller than in the measured structure from which it began. The calculation leaves out thermal and zero-point expansion."]}, "run_times": {"this_property": ["Our DFT code, r²SCAN+rVV10 single point with density of states (40 atoms, 45 k-points, 250-point k-mesh for the density of states): 94 s on 16 vCPUs (AMD EPYC)."]}}